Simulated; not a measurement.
{"formula": "RbZn2(HPO4)(PO4)", "space_group": "P-1", "property": "point defect", "of": {"defect": "N on O's site", "site": ["O", "2i", 0.4285, 0.6951, 0.5493]}, "method": {"name": "HSE06 supercell at one k-point, with the atoms held where r²SCAN left them after a search in PBEsol, and corrected for its size", "program": "VASP 6.6.1, with our DFT code for the band gap and the permittivities, and pydefect 0.10.1 for the correction"}, "notes": ["Only the nearest neighbours are listed, so longer bonds may be left out.", "The remaining notes are on the crystal's structure and ground state.", "The gap in r²SCAN is typically 20 to 30% too narrow, by our tests."], "caution": "Some of these results are doubtful; see the notes after them.", "structure": {"cell": {"a": 5.237, "b": 8.87, "c": 9.76, "alpha": 75.36, "beta": 77.3, "gamma": 73.74}, "sites": [["Rb", "2i", 0.2079, 0.2064, 0.3213], ["Zn", "2i", 0.1144, 0.1166, 0.7734], ["Zn", "2i", 0.3094, 0.3887, 0.8883], ["H", "2i", 0.44, 0.5797, 0.5963], ["P", "2i", 0.17, 0.7443, 0.9506], ["P", "2i", 0.3876, 0.7471, 0.3862], ["O", "2i", 0.0282, 0.2686, 0.9021], ["O", "2i", 0.0706, 0.9046, 0.8528], ["O", "2i", 0.0849, 0.7971, 0.3863], ["O", "2i", 0.1475, 0.6116, 0.8823], ["O", "2i", 0.4285, 0.6951, 0.5493], ["O", "2i", 0.4557, 0.7265, 0.9757], ["O", "2i", 0.4732, 0.3983, 0.6844], ["O", "2i", 0.4834, 0.1119, 0.6801]], "relaxed_in": "r²SCAN", "starting_structure": "a measured one from the Crystallography Open Database"}, "values": {"host_band_gap_eV": 5.96, "stable_charges": [1, 0, -1], "transition_levels": [{"charges": "+1/0", "above_valence_band_eV": 0.4, "below_conduction_band_eV": 5.56}, {"charges": "0/-1", "above_valence_band_eV": 2.99, "below_conduction_band_eV": 2.97}]}, "ground_state": {"method": "r²SCAN", "program": "our DFT code", "energy_above_hull_meV_per_atom": 0, "magnetic_order": "none"}, "notes_on_the_results": {"notes": ["Charges from +3 to −1 were calculated, in a supercell of 84 atoms whose images lie 11.4 Å apart. There, at one mean-value k-point, away from Γ, VASP relaxed 16 defect structures with PBEsol, and then, with r²SCAN, the best at each charge that the defect held. A relaxation stops, often at its first step in the second functional, once it is predicted to gain under 4 meV more in the first or 8 meV in the second, and that gain is counted. One that runs out of steps may have up to 50 meV left. The size correction (after Kumagai and Oba) uses a static permittivity of 5.0 to 5.9 by axis. Of three sites it is on the one that is lowest at a charge of −1, by 0.03 and 0.30 eV in PBEsol. Its other charges were started only there, and on another site its levels may differ. Of the eight sites that O has, only three were calculated.", "VASP then ran HSE06 on three of the defect's structures and on the perfect cell, with the atoms held. Those are the states that were stable in r²SCAN or might become so, and the hybrid hasn't tested any other charge. The valence-band top is the perfect cell's highest level, moved by r²SCAN's step from its k-point to the true top, and the gap of 6.0 eV is HSE06's by our DFT code.", "As the Fermi level rises through the gap, the defect's charge goes from +1 to 0, then −1. (+1/0) lies 0.40 eV above the valence-band top and 5.56 eV below the conduction-band bottom. (0/−1) lies 2.99 eV above the valence-band top and 2.97 eV below the conduction-band bottom.", "Counting from the valence-band top, the study from r²SCAN's energies, in the same gap, has (+1/0) at 0.26 eV; (0/−1) at 3.03 eV.", "At a charge of −1, it has 1 H at 1.01 Å and 1 P at 1.57 Å, where O had 1 H at 1.00 Å and 1 P at 1.59 Å, and lies 0.3 Å off the site. At a charge of 0, with one unpaired electron and 80% of the atoms' spin on one N, it has 1 H at 1.03 Å and 1 P at 1.66 Å, where O had 1 H at 1.00 Å and 1 P at 1.59 Å. At a charge of +1, it has 1 H at 1.05 Å and 1 P at 1.65 Å, where O had 1 H at 1.00 Å and 1 P at 1.59 Å, and lies 0.5 Å off the site.", "In the study in r²SCAN, the last hole at a charge of +1 is bound hardly more deeply, if at all, than one that traps itself in the perfect crystal, which gains 0.84 eV with its self-interaction avoided. So it may belong or pass to the host, and that charge may not be stable. HSE06 often makes so wide a gap too narrow, by a few tenths of an eV or, in the widest, by over 2 eV, so levels may lie further from one edge or both than is given, and one just inside the true gap may be missed."], "on_the_method": {"known_error": "Only two deep acceptors' levels were checked, which were 0.06 and 0.13 eV deeper than measured."}}, "run_times": {"this_property": ["Our DFT code, r²SCAN single point (28 atoms, 24 k-points): 17 s on 4 vCPUs (AMD EPYC).", "Our DFT code, HSE06 single point with band energies (28 atoms, 18 k-points, bands at 1 k-point): 3.2 min on 16 vCPUs (AMD EPYC).", "Our DFT code, r²SCAN single point with band energies (28 atoms, 56 k-points, bands at 4 k-points): 9 s on 16 vCPUs (AMD EPYC).", "Our DFT code, r²SCAN DFPT Γ-point phonons, permittivity and Born charges with their ground state (28 atoms, 24 k-points, further k-points of its own for the field's response): 86 s on 16 vCPUs (AMD EPYC).", "pydefect, finite-size charge corrections, 17 runs: 2 to 3 s each on 4 vCPUs, summing to 41 s.", "Its runs, timed or not, include those on the perfect crystal, and the semilocal search for the defect's structures."]}}